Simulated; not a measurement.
{"material": "SrGe on BP(001)", "family": "metallic compounds on III–V and II–VI semiconductors", "design": {"semiconductor": "BP", "face": "(001)", "contact": "SrGe"}, "name": "SrGe on BP(001)", "semiconductor": "BP", "semiconductor_face": "(001)", "contact": "SrGe", "contact_structure": "relaxed from COD 2311053", "contact_space_group": "Cmcm", "spin": "none, so any magnetic order is left out", "terminating_element": null, "segregated_element": null, "method": "Periodic cells of alternating semiconductor and contact, each with two interfaces and its own orientation of the contact, which takes the strain. The learned potential PET-MAD chose each cell's endings and arrangement. Our DFT code then relaxed all but the semiconductor's middle in r²SCAN (PAW, 480 eV). A barrier joins r²SCAN's Fermi level to the bulk's HSE06 band edges through the electrostatic potential in that middle, with spin–orbit coupling in the valence edge. It and the interface energy are means of the cell's two interfaces. The interface energy is against the bulk semiconductor and the strained contact, whose strain energy is the learned potential's, at the chemical potentials given, which are in the middle of any range that is left free, and against the pure element for any added atoms. That with no reservoir has each cell at the potentials that favour it least, of those that the two crystals allow. A relaxation has settled once its forces are under 0.12 eV/Å and the next step promises under 0.03 eV, or once they are under 0.35 eV/Å and two steps have gained under 0.03 eV.", "check_against_measurements": {"summary": "This method failed its comparison with measurements on such contacts. Against 47 published barriers of cleanly laid contacts on III–V crystals, nearly all pure metals and two on an antimony-covered face, it was 0.30 eV off (root mean square), and 0.19 eV too low on average. The difference between two contacts on one crystal was 0.22 eV off, which is worse than the 0.17 eV of predicting none, though the difference between two semiconductors under one metal did beat that. These compounds, the ordered alloys and interface energies are unchecked. So these values are this method's, and aren't known to be a real contact's.", "properties": {}}, "notes": ["with one cell, the barrier is that of the arrangement found, and another search could give a different one", "every interface is clean and at 0 K; the search lets the outer 3 to 4 Å of each crystal mix, which for a reactive metal can take up most or all of the contact, as that may be only 11 Å thick", "the search is short and can miss the lowest arrangement, and the barriers have no image lowering or band bending", "the k-mesh is shifted to leave out the zone's centre, so states at a band's very edge aren't sampled; a negative barrier means that the Fermi level lies in the band, and its size is rough", "VASP supplied the band edges' small steps from the k-mesh to the true extrema, and the spin–orbit shift"], "caution": "Some of these results are doubtful; see the notes after them.", "electron_barrier_eV": 1.2, "hole_barrier_eV": 0.75, "hse06_band_gap_eV": 1.95, "interface_energy_J_per_m2": 0.05, "interface_energy_with_no_reservoir_J_per_m2": 0.8, "values_are": "means over the cells", "cells_without_a_result": 0, "barrier_standard_error_eV": 0.46, "barrier_standard_error_is": "from the difference between a cell's two interfaces", "chemical_potentials_against_the_elements_eV": {"B": -0.48, "P": -0.48, "Sr": -0.73, "Ge": -0.73}, "cells": [{"contact_face": "(021)", "contact_strains_percent": [-3.8, -6.2], "area_angstrom2": 61.6, "formula": "B60Ge16P66Sr20", "electron_barrier_eV": 1.2, "hole_barrier_eV": 0.75, "interface_energy_J_per_m2": 0.05, "rough_electron_barriers_at_the_semiconductors_upper_and_lower_faces_from_the_field_in_its_middle_eV": [1.66, 0.73], "k_mesh": [4, 4, 1], "largest_force_eV_per_angstrom": 0.068, "relaxation_settled": true, "thickest_mixed_layer_angstrom": 0.0, "contact_atoms": 36, "contact_atoms_over_3.6_angstrom_from_the_semiconductors": 28, "structure_from_the_learned_potential": {"lattice_angstrom": [[3.205, 6.409, 0.0], [-6.409, 6.409, 0.0], [-0.415, -3.656, 41.544]], "species": ["Ge", "Ge", "Ge", "Ge", "Sr", "Sr", "Sr", "Sr", "P", "P", "P", "P", "P", "P", "B", "B", "B", "B", "B", "B", "P", "P", "P", "P", "P", "P", "B", "B", "B", "B", "B", "B", "P", "P", "P", "P", "P", "P", "B", "B", "B", "B", "B", "B", "P", "P", "P", "P", "P", "P", "B", "B", "B", "B", "B", "B", "P", "P", "P", "P", "P", "P", "B", "B", "B", "B", "B", "B", "P", "P", "P", "P", "P", "P", "B", "B", "B", "B", "B", "B", "P", "P", "P", "P", "P", "P", "B", "B", "B", "B", "B", "B", "P", "P", "P", "P", "P", "P", "B", "B", "B", "B", "B", "B", "P", "P", "P", "P", "P", "P", "B", "B", "B", "B", "B", "B", "P", "P", "P", "P", "P", "P", "B", "B", "B", "B", "B", "B", "P", "P", "P", "P", "P", "P", "Sr", "Sr", "Sr", "Sr", "Ge", "Ge", "Ge", "Ge", "Sr", "Sr", "Sr", "Sr", "Ge", "Ge", "Ge", "Ge", "Sr", "Sr", "Sr", "Sr", "Ge", "Ge", "Ge", "Ge", "Sr", "Sr", "Sr", "Sr"], "cartesian_positions_angstrom": [[-1.432, 3.36, -14.852], [-4.657, 6.6, -14.771], [-3.17, 11.281, -14.088], [0.04, 8.068, -14.092], [0.336, 5.225, -12.765], [-3.445, 4.516, -12.657], [-2.812, 8.418, -12.472], [-0.305, 1.333, -12.355], [-1.606, 5.969, -10.236], [1.598, 3.621, -10.23], [-1.59, 3.641, -10.219], [-4.8, 5.99, -10.206], [1.609, 5.952, -10.178], [-1.603, 10.073, -10.168], [0.001, 6.302, -9.085], [-3.208, 9.716, -9.076], [-3.198, 3.314, -9.076], [0.007, 3.306, -9.076], [-3.202, 6.308, -9.074], [-3.2, 12.715, -9.069], [0.002, 8.011, -8.06], [-3.2, 8.012, -8.049], [-0.001, 1.604, -8.047], [-0.001, 4.807, -7.839], [-3.194, 4.81, -7.836], [-3.204, 11.215, -7.831], [-1.598, 8.013, -6.872], [-4.805, 8.01, -6.871], [1.601, 8.012, -6.872], [-1.596, 11.214, -6.74], [1.601, 4.81, -6.737], [-1.598, 4.808, -6.737], [-1.602, 3.182, -5.67], [-1.599, 6.433, -5.67], [-1.6, 9.591, -5.67], [-4.806, 6.43, -5.669], [1.603, 3.182, -5.67], [1.602, 6.434, -5.669], [3.205, 6.424, -4.534], [0.0, 3.19, -4.534], [0.001, 6.424, -4.533], [0.002, 9.6, -4.533], [-3.202, 6.424, -4.534], [-3.204, 9.6, -4.534], [0.0, 1.602, -3.399], [0.0, 4.807, -3.399], [0.0, 8.012, -3.399], [-3.205, 4.807, -3.399], [-3.205, 8.012, -3.399], [-3.205, 11.216, -3.399], [-1.602, 11.216, -2.266], [-4.807, 8.012, -2.266], [1.602, 4.807, -2.266], [1.602, 8.012, -2.266], [-1.602, 4.807, -2.266], [-1.602, 8.012, -2.266], [-4.807, 6.409, -1.133], [1.602, 3.205, -1.133], [1.602, 6.409, -1.133], [-1.602, 3.205, -1.133], [-1.602, 6.409, -1.133], [-1.602, 9.614, -1.133], [0.0, 9.614, 0.0], [-3.205, 6.409, 0.0], [-3.205, 9.614, 0.0], [3.205, 6.409, 0.0], [0.0, 3.205, 0.0], [0.0, 6.409, 0.0], [-3.205, 4.807, 1.133], [-3.205, 8.012, 1.133], [-3.205, 11.216, 1.133], [0.0, 1.602, 1.133], [0.0, 4.807, 1.133], [0.0, 8.012, 1.133], [1.602, 8.012, 2.266], [-1.602, 4.807, 2.266], [-1.602, 8.012, 2.266], [-1.602, 11.216, 2.266], [-4.807, 8.012, 2.266], [1.602, 4.807, 2.266], [-1.602, 3.205, 3.399], [-1.602, 6.409, 3.399], [-1.602, 9.614, 3.399], [-4.807, 6.409, 3.399], [1.602, 3.205, 3.399], [1.602, 6.409, 3.399], [3.204, 6.41, 4.535], [-0.001, 3.205, 4.535], [0.0, 6.409, 4.535], [-0.0, 9.614, 4.535], [-3.204, 6.409, 4.535], [-3.204, 9.613, 4.535], [-0.006, 1.602, 5.672], [-0.003, 4.806, 5.672], [-0.0, 8.011, 5.67], [-3.204, 4.807, 5.672], [-3.201, 8.011, 5.672], [-3.206, 11.216, 5.67], [-4.808, 8.012, 6.795], [-1.603, 11.204, 6.803], [1.6, 4.819, 6.803], [-1.604, 4.806, 6.812], [-1.596, 7.998, 6.811], [-1.61, 1.616, 6.812], [1.596, 3.21, 7.923], [-4.804, 6.402, 7.922], [-1.59, 9.594, 7.946], [1.584, 6.427, 7.946], [-1.596, 6.395, 7.96], [-1.614, 3.217, 7.962], [-0.001, 0.037, 9.039], [-3.208, 9.579, 9.04], [-3.213, 6.359, 9.069], [0.005, 3.251, 9.07], [-0.0, 6.419, 9.129], [-0.007, 9.601, 9.129], [-3.206, 11.219, 10.1], [-3.217, 7.945, 10.174], [0.005, 1.666, 10.179], [0.004, 4.819, 10.279], [-3.214, 4.79, 10.282], [-0.002, 8.009, 10.309], [-4.809, 8.009, 11.304], [1.691, 4.804, 11.314], [-1.697, 11.222, 11.32], [-1.678, 7.964, 11.384], [-1.535, 1.645, 11.394], [-1.604, 4.803, 11.462], [-2.066, 9.612, 12.39], [2.058, 6.407, 12.398], [-4.422, 9.594, 12.442], [-5.194, 6.431, 12.465], [-1.69, 6.399, 12.594], [-1.532, 3.204, 12.611], [0.35, 5.072, 14.49], [-3.586, 4.48, 14.534], [-2.896, 8.191, 14.77], [-0.414, 1.37, 14.857], [-3.217, 11.189, 16.335], [-0.034, 7.97, 16.362], [1.496, 3.084, 17.02], [-1.702, 6.254, 17.04], [-4.622, 6.563, 18.28], [-1.43, 3.367, 18.286], [1.196, 5.979, 18.447], [-2.011, 9.194, 18.461], [1.481, 3.067, 19.716], [-1.717, 6.273, 19.723], [-0.226, 1.356, 20.565], [-3.428, 4.566, 20.568], [-3.099, 11.3, 21.826], [0.103, 8.096, 21.828], [-0.491, 4.292, 21.937], [-3.699, 7.505, 21.937], [-0.164, 1.416, 23.204], [-3.367, 4.629, 23.193], [1.326, 6.108, 24.039], [-1.876, 9.332, 24.058], [-4.774, 9.617, 25.338], [-1.586, 6.421, 25.318], [-2.174, 2.637, 25.449], [-5.352, 5.825, 25.47]]}, "structure_relaxed_in_r2scan": {"lattice_angstrom": [[3.205, 6.409, 0.0], [-6.409, 6.409, 0.0], [-0.412, -3.664, 41.522]], "species": ["Ge", "Ge", "Ge", "Ge", "Sr", "Sr", "Sr", "Sr", "P", "P", "P", "P", "P", "P", "B", "B", "B", "B", "B", "B", "P", "P", "P", "P", "P", "P", "B", "B", "B", "B", "B", "B", "P", "P", "P", "P", "P", "P", "B", "B", "B", "B", "B", "B", "P", "P", "P", "P", "P", "P", "B", "B", "B", "B", "B", "B", "P", "P", "P", "P", "P", "P", "B", "B", "B", "B", "B", "B", "P", "P", "P", "P", "P", "P", "B", "B", "B", "B", "B", "B", "P", "P", "P", "P", "P", "P", "B", "B", "B", "B", "B", "B", "P", "P", "P", "P", "P", "P", "B", "B", "B", "B", "B", "B", "P", "P", "P", "P", "P", "P", "B", "B", "B", "B", "B", "B", "P", "P", "P", "P", "P", "P", "B", "B", "B", "B", "B", "B", "P", "P", "P", "P", "P", "P", "Sr", "Sr", "Sr", "Sr", "Ge", "Ge", "Ge", "Ge", "Sr", "Sr", "Sr", "Sr", "Ge", "Ge", "Ge", "Ge", "Sr", "Sr", "Sr", "Sr", "Ge", "Ge", "Ge", "Ge", "Sr", "Sr", "Sr", "Sr"], "cartesian_positions_angstrom": [[-1.449, 3.348, -14.83], [-4.67, 6.589, -14.757], [-3.171, 11.248, -14.049], [0.036, 8.042, -14.059], [0.351, 5.198, -12.75], [-3.461, 4.501, -12.634], [-2.809, 8.383, -12.432], [-0.321, 1.328, -12.335], [-1.61, 5.979, -10.219], [1.59, 3.618, -10.21], [-1.588, 3.634, -10.211], [-4.794, 6.006, -10.192], [1.605, 5.963, -10.16], [-1.605, 10.066, -10.149], [-0.002, 6.305, -9.078], [-3.213, 9.717, -9.07], [-3.198, 3.312, -9.073], [0.002, 3.304, -9.07], [-3.202, 6.313, -9.067], [-3.198, 12.719, -9.066], [0.0, 8.012, -8.043], [-3.199, 8.013, -8.035], [-0.003, 1.604, -8.029], [-0.006, 4.807, -7.834], [-3.195, 4.81, -7.832], [-3.206, 11.218, -7.83], [-1.6, 8.016, -6.869], [-4.804, 8.011, -6.869], [1.599, 8.011, -6.868], [-1.6, 11.213, -6.742], [1.6, 4.812, -6.74], [-1.601, 4.809, -6.734], [-1.601, 3.184, -5.666], [-1.6, 6.434, -5.665], [-1.6, 9.593, -5.665], [-4.806, 6.428, -5.668], [1.602, 3.185, -5.668], [1.601, 6.432, -5.665], [3.205, 6.426, -4.534], [0.001, 3.188, -4.534], [0.0, 6.426, -4.533], [0.002, 9.598, -4.534], [-3.205, 6.426, -4.534], [-3.204, 9.598, -4.534], [0.0, 1.602, -3.399], [0.0, 4.807, -3.399], [0.0, 8.012, -3.399], [-3.205, 4.807, -3.399], [-3.205, 8.012, -3.399], [-3.205, 11.216, -3.399], [-1.602, 11.216, -2.266], [-4.807, 8.012, -2.266], [1.602, 4.807, -2.266], [1.602, 8.012, -2.266], [-1.602, 4.807, -2.266], [-1.602, 8.012, -2.266], [-4.807, 6.409, -1.133], [1.602, 3.205, -1.133], [1.602, 6.409, -1.133], [-1.602, 3.205, -1.133], [-1.602, 6.409, -1.133], [-1.602, 9.614, -1.133], [0.0, 9.614, 0.0], [-3.205, 6.409, 0.0], [-3.205, 9.614, 0.0], [3.205, 6.409, 0.0], [0.0, 3.205, 0.0], [0.0, 6.409, 0.0], [-3.205, 4.807, 1.133], [-3.205, 8.012, 1.133], [-3.205, 11.216, 1.133], [0.0, 1.602, 1.133], [0.0, 4.807, 1.133], [0.0, 8.012, 1.133], [1.602, 8.012, 2.266], [-1.602, 4.807, 2.266], [-1.602, 8.012, 2.266], [-1.602, 11.216, 2.266], [-4.807, 8.012, 2.266], [1.602, 4.807, 2.266], [-1.602, 3.205, 3.399], [-1.602, 6.409, 3.399], [-1.602, 9.614, 3.399], [-4.807, 6.409, 3.399], [1.602, 3.205, 3.399], [1.602, 6.409, 3.399], [3.204, 6.41, 4.535], [-0.0, 3.205, 4.534], [0.0, 6.408, 4.534], [-0.0, 9.613, 4.534], [-3.205, 6.41, 4.533], [-3.204, 9.613, 4.535], [-0.008, 1.604, 5.673], [-0.005, 4.806, 5.672], [-0.001, 8.01, 5.67], [-3.204, 4.808, 5.669], [-3.2, 8.01, 5.673], [-3.204, 11.216, 5.67], [-4.808, 8.011, 6.792], [-1.601, 11.207, 6.801], [1.6, 4.815, 6.799], [-1.605, 4.807, 6.809], [-1.595, 8.0, 6.811], [-1.613, 1.614, 6.812], [1.599, 3.209, 7.922], [-4.808, 6.404, 7.923], [-1.595, 9.599, 7.944], [1.588, 6.422, 7.942], [-1.597, 6.396, 7.958], [-1.609, 3.218, 7.959], [-0.002, 0.033, 9.042], [-3.209, 9.581, 9.042], [-3.214, 6.362, 9.066], [0.007, 3.248, 9.069], [0.002, 6.421, 9.121], [-0.007, 9.603, 9.12], [-3.206, 11.218, 10.102], [-3.22, 7.946, 10.168], [0.007, 1.664, 10.174], [0.008, 4.82, 10.267], [-3.219, 4.792, 10.269], [-0.004, 8.012, 10.291], [-4.808, 8.012, 11.302], [1.689, 4.799, 11.316], [-1.693, 11.228, 11.321], [-1.673, 7.969, 11.369], [-1.543, 1.638, 11.378], [-1.604, 4.803, 11.449], [-2.056, 9.614, 12.372], [2.046, 6.407, 12.381], [-4.434, 9.587, 12.435], [-5.185, 6.441, 12.454], [-1.684, 6.405, 12.576], [-1.543, 3.198, 12.594], [0.345, 5.066, 14.394], [-3.58, 4.501, 14.42], [-2.889, 8.179, 14.71], [-0.417, 1.394, 14.794], [-3.23, 11.192, 16.335], [-0.038, 7.974, 16.377], [1.5, 3.1, 17.021], [-1.694, 6.27, 17.045], [-4.619, 6.562, 18.287], [-1.429, 3.367, 18.296], [1.206, 5.993, 18.448], [-2.005, 9.216, 18.457], [1.494, 3.072, 19.7], [-1.706, 6.285, 19.708], [-0.224, 1.352, 20.582], [-3.427, 4.563, 20.584], [-3.092, 11.298, 21.817], [0.11, 8.094, 21.818], [-0.493, 4.289, 21.928], [-3.7, 7.502, 21.929], [-0.171, 1.417, 23.219], [-3.374, 4.627, 23.211], [1.335, 6.099, 24.061], [-1.866, 9.316, 24.088], [-4.777, 9.59, 25.349], [-1.59, 6.391, 25.33], [-2.173, 2.626, 25.447], [-5.356, 5.814, 25.467]]}}], "notes_on_the_results": {"notes": ["in cell 1 the two interfaces together are rich in the semiconductor's anions, as the search could choose among a face's endings and add atoms; a real contact with fewer to draw on could have another barrier", "at hole barriers under 0.37 eV the Fermi level is inside r²SCAN's own valence band, whose holes may hold the barrier up", "the search could add or remove atoms at the chemical potentials given, as if from a reservoir, and the interface energy includes what that gained; had the two crystals been their only source, with pure elements left over, the same cells would give 0.80 J/m², or less if those elements reacted in turn"]}, "run_times": ["structure search with the learned potential PET-MAD (162 atoms): 1,064 s on 16 vCPUs (AMD EPYC).", "r²SCAN relaxation in our DFT code (162 atoms): 90 s on 16 vCPUs (AMD EPYC).", "r²SCAN single point in our DFT code (162 atoms): 540 s on 16 vCPUs (AMD EPYC)."]}